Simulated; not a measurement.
{"formula": "WTe2", "space_group": "Pmn2_1", "property": "a calculation that gave no result", "of": {"calculation": "the vibrations' shifts with pressure"}, "method": {"name": "the vibrations' shifts with pressure, for the crystal as relaxed in r²SCAN+rVV10", "program": "dft"}, "caution": "The crystal's structure or ground state is in some doubt; see the notes after the results.", "structure": {"cell": {"a": 3.5, "b": 6.278, "c": 14.379}, "sites": [["W", "2a", 0, 0.0565, 0], ["W", "2a", 0, 0.5882, 0.4852], ["Te", "2a", 0, 0.1921, 0.3914], ["Te", "2a", 0, 0.3144, 0.8481], ["Te", "2a", 0, 0.6603, 0.0938], ["Te", "2a", 0, 0.8453, 0.6372]], "relaxed_in": "r²SCAN+rVV10", "starting_structure": "a calculated one from the Materials Project"}, "ground_state": {"method": "r²SCAN+rVV10", "program": "dft", "energy_above_hull_meV_per_atom": 0, "magnetic_order": "none"}, "notes_on_the_results": {"notes": ["No shifts with pressure are given, since the structure rearranges, with atoms moving by up to 0.12 Å.", "The remaining notes are on the crystal's structure and ground state.", "The ground state's bands, in r²SCAN+rVV10, touch or overlap only slightly, and that functional can close a real gap."]}, "run_times": {"this_calculation": ["r²SCAN+rVV10 relaxation in a fixed cell, 6 runs (12 atoms, 294 k-points): from 45 s (1 step) to 8.6 min (11 steps) on 16 vCPUs, summing to 22 min."]}}